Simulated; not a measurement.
{"formula": "PtSe", "space_group": "P4_2/mmc", "property": "quasiparticle band gap", "method": {"name": "G₀W₀ from HSE06 with the DFT code's correction for the incomplete basis, without phonons or spin–orbit coupling, but for the values that name the coupling", "program": "The DFT code, with the basis correction from", "known_error": "In our tests on 16 compounds of Ru, Pd, Os or Pt, G₀W₀ from HSE06 with the basis correction and the self-energy's diagonal alone missed 11 measured band gaps by 0.3 eV on average (by 53% in the median) and by 0.7 at worst, and was too wide in 10 and too narrow in 1. It lay from 0.14 eV above to 1.04 eV above the 5 measured optical gaps, which excitons can lower, and differed from them by 27% in the median. Spin–orbit coupling was included in 3 of those tests."}, "notes": ["For the gap with spin–orbit coupling, each band edge is moved as the coupling moves it in r²SCAN.", "The remaining notes are on the crystal's structure and ground state.", "The ground state's two gaps alone don't show whether spin–orbit coupling has inverted the bands."], "values": {"band_gap_eV": 0.98, "gap_type": "indirect", "valence_top_at": "X", "conduction_bottom_at": "M", "least_direct_gap_eV": 1.31, "least_direct_gap_at": "M", "numerical_error_eV": 0.25, "quasiparticle_weight_at_valence_top": 0.79, "quasiparticle_weight_at_conduction_bottom": 0.78, "gap_between_the_same_states_in_HSE06_eV": 0.93, "gap_between_the_same_states_with_bare_exchange_eV": 6.6, "band_gap_with_spin_orbit_eV": 1.09, "least_direct_gap_with_spin_orbit_eV": 1.25}, "structure": {"cell": {"a": 3.669, "c": 6.432}, "sites": [["Pt", "2c", 0, 0.5, 0], ["Se", "2e", 0, 0, 0.25]], "relaxed_in": "r²SCAN", "starting_structure": "a calculated one, made by putting other elements into a structure from the Materials Project or the Crystallography Open Database and relaxing it with the learned potential PET-OMat"}, "ground_state": {"method": "r²SCAN", "program": "dft", "energy_above_hull_meV_per_atom": 17, "band_gap_eV": 0.2, "band_gap_with_spin_orbit_eV": 0.29, "magnetic_order": "none"}, "notes_on_the_results": {"notes": ["On 128 k-points, with the screening and the empty bands cut off at 100 eV, G₀W₀'s gap is an unconverged 1.29 eV between the final edge states. Extrapolating the mesh, from 64 and 128 points, changes that by +0.01 eV. The DFT code's own correction for the incomplete basis, taken from two further runs on that finer mesh, one without it and one with it and with the program's own choice of bands and screening cutoff, changes it by −0.32 eV. The numerical error is about ±0.25 eV, mostly from the basis. The basis's share of that error isn't measured for this crystal, but is taken as 40% of the correction, and at least 0.25 eV.", "The compact d levels of Pt converge very slowly with the basis in GW, so where they form a band edge, the gap rests on the DFT code's correction for that basis, and may be off by a few tenths of an eV. Its accuracy isn't established for Pt, where the error may be larger.", "With the coupling, r²SCAN's least direct gap is 0.29 eV. Its bands are taken not to be inverted, since the states on the gap's two sides don't exchange their weights on the elements.", "As is usual, this G₀W₀ takes only the self-energy's diagonal, and linearises the quasiparticle equation. The weights Z are from the runs without the basis correction.", "The DFT code gives the quasiparticle levels and their correction for the basis, and our own scripts extrapolate them in k-points and interpolate them onto a denser mesh of k-points."]}, "run_times": {"this_property": ["G₀W₀@HSE06 quasiparticle energies with their ground state (4 atoms, 64 k-points, 231 bands, 100 eV screening cutoff): 41 s on 4 vCPUs (AMD EPYC).", "G₀W₀@HSE06 quasiparticle energies with their ground state (4 atoms, 128 k-points, 231 bands, 100 eV screening cutoff): 15 s on 16 vCPUs (AMD EPYC).", "r²SCAN single point with band energies, 2 runs (4 atoms): 5 s (294 k-points, bands at 15 k-points) and 5 s (192 k-points, bands at 9 k-points) on 4 vCPUs (AMD EPYC).", "G₀W₀@HSE06 quasiparticle energies without the basis correction, with their ground state (4 atoms, 128 k-points, 231 bands, 100 eV screening cutoff): 3.0 min on 4 vCPUs (Intel Xeon).", "G₀W₀@HSE06 quasiparticle energies with the basis correction, with their ground state (4 atoms, 128 k-points, 163 bands, 100 eV screening cutoff): 3.0 min on 4 vCPUs (Intel Xeon).", "r²SCAN+SOC single point with band energies (4 atoms, 192 k-points, with a search for the band edges over many further k-points): 5 s on 16 vCPUs (AMD EPYC).", "r²SCAN+SOC single point with band energies (4 atoms, 192 k-points, bands at 9 k-points): 13 s on 4 vCPUs (AMD EPYC).", "Together these used 34 vCPU-minutes."]}}